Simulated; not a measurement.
{"formula": "Ca2AgSbS4", "space_group": "Fmm2", "property": "dielectric response", "method": {"name": "r²SCAN perturbation theory, at 0 K", "program": "dft", "known_error": "In our tests against measurements, in r²SCAN, electronic permittivities over 5, in transition metals' compounds, were typically 16% too high (12 crystals)."}, "notes": ["In our tests on crystals that have gaps under 1.5 eV and no Pb or Bi, the electronic permittivity was up to 40% off.", "The indices and the reflectance, at normal incidence, hold well below the gap and above the vibrations, and the polarisability is by Clausius and Mossotti's relation. A single permittivity is a mean over directions, and the single index and the reflectance follow from the mean electronic permittivity. The principal indices are listed lowest first, and the birefringence is their spread.", "Tensors have x along a and y in the plane of a and b, and a Born tensor is that of the atom at its site's listed position, with a row for each direction of the field. An element's sites are numbered in the structure's order.", "The listed frequencies are harmonic, at Γ and transverse, with each degenerate set given once, and a negative one is imaginary. Stability away from Γ wasn't calculated.", "The values leave out spin–orbit coupling.", "The remaining notes are on the crystal's structure and ground state.", "r²SCAN puts Cu's and Ag's filled d levels too high, so such a compound's gap is typically 0.6 to 1.1 eV too narrow, and can close."], "caution": "Some of these results are doubtful; see the notes after them.", "values": {"static_permittivity": null, "electronic_permittivity": 8.03, "ionic_permittivity": null, "refractive_index": 2.83, "principal_refractive_indices": [2.679, 2.879, 2.939], "birefringence": 0.26, "reflectance_below_the_gap": 0.229, "electronic_polarisability_Å3_per_formula_unit": 30.6, "static_permittivity_tensor": null, "electronic_permittivity_tensor": [[8.29, 0, 0], [0, 8.64, 0], [0, 0, 7.18]], "born_charges_e": [{"site": "Ag", "mean": 1.56, "tensor": [[1.6, 0, 0], [0, 1.87, 0], [0, 0, 1.22]]}, {"site": "Ca", "mean": 2.33, "tensor": [[2.35, -0.38, 0], [-0.04, 2.26, 0], [0, 0, 2.39]]}, {"site": "Sb", "mean": 4.07, "tensor": [[3.69, 0, 0], [0, 5.75, 0], [0, 0, 2.77]]}, {"site": "S1", "mean": -2.65, "tensor": [[-2.03, 0, 0], [0, -3.84, 0.08], [0, 0.26, -2.07]]}, {"site": "S2", "mean": -2.5, "tensor": [[-2.96, 0, -1.33], [0, -2.22, 0], [-0.76, 0, -2.31]]}], "infrared_active_frequencies_cm-1": [-15, 47, 56, 87, 91, 103, 145, 154, 160, 175, 177, 192, 240, 241, 248, 254, 265, 287], "permittivity_that_each_adds": null, "other_optical_frequencies_cm-1": [150, 230, 259], "highest_polar_longitudinal_frequency_cm-1": 324}, "structure": {"cell": {"a": 7.994, "b": 11.362, "c": 8.059}, "sites": [["Ag", "4a", 0, 0, 0], ["Ca", "8b", 0.25, 0.25, 0.2162], ["Sb", "4a", 0, 0, 0.4883], ["S", "8c", 0, 0.2444, 0.4684], ["S", "8d", 0.2283, 0, 0.6943]], "relaxed_in": "r²SCAN", "starting_structure": "a calculated one from the Alexandria database"}, "ground_state": {"method": "r²SCAN", "program": "dft", "energy_above_hull_meV_per_atom": 13, "magnetic_order": "none"}, "notes_on_the_results": {"notes": ["The least direct gap is only 1.16 eV in r²SCAN, whose gaps are usually too narrow, so the electronic permittivity and the figures that grow with it may be too large. In our tests r²SCAN's ε∞ was 7% above measurement in GaAs, but 29% in Cu₂O, whose band edge has d states.", "The static permittivity is too unsure to count as a result. A polar vibration, at 15i cm⁻¹, is too near zero to tell whether the crystal would distort, since for such a vibration a real frequency under 20 cm⁻¹ can't be told from an imaginary one. From the electrons and the real vibrations alone, the static permittivity would be 16.1 along a, 30.8 along b and 13.7 along c, with a mean of 20.2. That leaves out a polar vibration that came out imaginary or at zero, so a real crystal's value may be far higher for a field along that vibration's dipole.", "The lowest optical vibration's kinetic energy is 66% Ag and 26% S, and the highest one's 85% S and 15% Sb.", "By site, the lowest vibration's kinetic energy is 66% Ag and 19% S1."]}, "run_times": {"this_property": ["r²SCAN DFPT Γ-point phonons, permittivity and Born charges with their ground state (8 atoms, 128 k-points, 432-point k-mesh for the density and further k-points of its own for the field's response): 87 s on 16 vCPUs (AMD EPYC).", "r²SCAN DFPT Γ-point phonons with their ground state (8 atoms, 576 k-points): 66 s on 16 vCPUs (AMD EPYC).", "Together these used 41 vCPU-minutes."]}}